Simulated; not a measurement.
{"material": "amorphous Ga₀.₇Al₀.₃O₁.₅ on GaN", "family": "amorphous insulators on GaN and silicon carbide", "design": {"channel": "GaN", "host": "Ga", "guest": "Al", "share": 0.3, "nitrogen": 0}, "what": "one periodic stack of amorphous Ga₀.₇Al₀.₃O₁.₅ and GaN(0001), with two interfaces", "formula": "Al15Ga155H18N120O84", "method": "Quenched from the melt with the learned potential PET-MAD, and partly relaxed in r²SCAN with the channel's inner planes held. The barriers use this stack's line-up, HSE06 edges for the channel, and dielectric-dependent PBE0 edges for the vibrating glass. The channel is two mirrored halves, whose backs are capped with hydrogen and face each other across a gap.", "check_against_measurements": {"summary": "Barriers for holes were compared with 18 photoemission values from three groups, mostly of simple oxides on GaN. A change of insulator within one group's values was 0.63 eV off, against 1.03 eV for predicting no change, but among the metal oxides alone it was hardly better than predicting no change. Barriers for electrons failed the same check (1.6 eV off, no better than no change), and oxynitrides, the interface's own dipole and the other properties are unchecked.", "properties": {"barrier for holes": {"bar": "missed, with an error in a change of 0.63 eV, where 0.5 was allowed and predicting no change gives 1.03", "least_change_taken_as_resolved": "0.65 eV"}}, "failed": {"barrier for electrons": "an error in a change of 1.63 eV, against a bar of 0.50 and 1.60 for predicting no change"}}, "known_limit": "Against 12 measured cases on GaN and SiC, ten of this method's conduction edges were within about 0.8 eV, as often high as low. MgO's was about 3 eV too low, and that of an oxide of Al and Ti 1.5 eV too high. So a change in the barrier for electrons between insulators was no better than predicting none.", "caveats": ["By our own rule, a cell is partly crystallised if its cations' strongest Bragg peak is over half a perfect crystal's. Glassy ones have 0.15 to 0.4 of it, and some lie between.", "The hybrid's gaps of these glasses can miss those of real films by about 2 eV either way. Silica's is 9.9 eV against a measured 8.9 (Afanas'ev and Stesmans, 2000), and MgO's barriers on GaN are 2.3 eV for holes and 0.1 for electrons, against a measured 1.2 and 2.8 (Supardan and colleagues, 2019)."], "against_photoemission": "This very pair wasn't compared. In the check's Ga₂O₃ on GaN, the insulator's conduction edge over the channel's valence edge is 0.38 eV below one group's measured value, and the barrier for holes is within 0.1 eV of one group's measured value. This design may miss by another amount.", "quench_ps": 13.8, "partly_crystallised": false, "strongest_bragg_peak_of_the_cations": 0.181, "barriers_ev": {"electrons": 1.643, "holes": 0.581}, "r2scan_gap_at_one_k_point_ev": 1.197, "largest_force_left_ev_angstrom": 0.034, "structure_from_learned_potential": {"lattice_angstrom": [[9.567, 5.524, 0.0], [-9.567, 5.524, 0.0], [0.0, 0.0, 46.733]], "sites_fractional": [["Ga", 0.0036, 0.4986, 0.6001], ["Ga", 0.1715, 0.8343, 0.6003], ["Ga", 0.9984, 0.9927, 0.5996], ["Ga", 0.1691, 0.3304, 0.5993], ["Ga", 0.3358, 0.6637, 0.5995], ["Ga", 0.3316, 0.1682, 0.5982], ["Ga", 0.5038, 0.4981, 0.6005], ["Ga", 0.6703, 0.8335, 0.5994], ["Ga", 0.5016, 0.0001, 0.5991], ["Ga", 0.6705, 0.3325, 0.6011], ["Ga", 0.8395, 0.6684, 0.6029], ["Ga", 0.8301, 0.1623, 0.6008], ["N", 0.1695, 0.6662, 0.5871], ["N", 0.3344, 0.0003, 0.5859], ["N", 0.1614, 0.1618, 0.5857], ["N", 0.3357, 0.4974, 0.5857], ["N", 0.5015, 0.8321, 0.5866], ["N", 0.5045, 0.3323, 0.5869], ["N", 0.6743, 0.6675, 0.587], ["N", 0.8358, 0.9996, 0.5863], ["N", 0.6683, 0.1675, 0.5862], ["N", 0.8366, 0.501, 0.5879], ["N", 0.0032, 0.8297, 0.5866], ["N", 0.999, 0.3299, 0.5873], ["Ga", 0.1671, 0.6669, 0.5449], ["Ga", 0.3332, 0.9998, 0.5445], ["Ga", 0.1654, 0.1659, 0.5443], ["Ga", 0.334, 0.4997, 0.5445], ["Ga", 0.5003, 0.8332, 0.5447], ["Ga", 0.5012, 0.3337, 0.5449], ["Ga", 0.6683, 0.6668, 0.5453], ["Ga", 0.8338, 0.0002, 0.5447], ["Ga", 0.6671, 0.1672, 0.5447], ["Ga", 0.8335, 0.5006, 0.5455], ["Ga", 0.9999, 0.8323, 0.5449], ["Ga", 0.9995, 0.3325, 0.5451], ["N", 0.0, 0.5, 0.5311], ["N", 0.1667, 0.8333, 0.5311], ["N", 0.0, 0.0, 0.5311], ["N", 0.1667, 0.3333, 0.5311], ["N", 0.3333, 0.6667, 0.5311], ["N", 0.3333, 0.1667, 0.5311], ["N", 0.5, 0.5, 0.5311], ["N", 0.6667, 0.8333, 0.5311], ["N", 0.5, 0.0, 0.5311], ["N", 0.6667, 0.3333, 0.5311], ["N", 0.8333, 0.6667, 0.5311], ["N", 0.8333, 0.1667, 0.5311], ["Ga", 0.0, 0.5, 0.4892], ["Ga", 0.1667, 0.8333, 0.4892], ["Ga", 0.0, 0.0, 0.4892], ["Ga", 0.1667, 0.3333, 0.4892], ["Ga", 0.3333, 0.6667, 0.4892], ["Ga", 0.3333, 0.1667, 0.4892], ["Ga", 0.5, 0.5, 0.4892], ["Ga", 0.6667, 0.8333, 0.4892], ["Ga", 0.5, 0.0, 0.4892], ["Ga", 0.6667, 0.3333, 0.4892], ["Ga", 0.8333, 0.6667, 0.4892], ["Ga", 0.8333, 0.1667, 0.4892], ["N", 0.1667, 0.6667, 0.4755], ["N", 0.3333, 1.0, 0.4755], ["N", 0.1667, 0.1667, 0.4755], ["N", 0.3333, 0.5, 0.4755], ["N", 0.5, 0.8333, 0.4755], ["N", 0.5, 0.3333, 0.4755], ["N", 0.6667, 0.6667, 0.4755], ["N", 0.8333, 1.0, 0.4755], ["N", 0.6667, 0.1667, 0.4755], ["N", 0.8333, 0.5, 0.4755], ["N", 0.0, 0.8333, 0.4755], ["N", 1.0, 0.3333, 0.4755], ["Ga", 0.1667, 0.6667, 0.4337], ["Ga", 0.3333, 1.0, 0.4337], ["Ga", 0.1667, 0.1667, 0.4337], ["Ga", 0.3333, 0.5, 0.4337], ["Ga", 0.5, 0.8333, 0.4337], ["Ga", 0.5, 0.3333, 0.4337], ["Ga", 0.6667, 0.6667, 0.4337], ["Ga", 0.8333, 1.0, 0.4337], ["Ga", 0.6667, 0.1667, 0.4337], ["Ga", 0.8333, 0.5, 0.4337], ["Ga", 0.0, 0.8333, 0.4337], ["Ga", 1.0, 0.3333, 0.4337], ["N", 0.0, 0.5, 0.42], ["N", 0.1667, 0.8333, 0.42], ["N", 0.0, 0.0, 0.42], ["N", 0.1667, 0.3333, 0.42], ["N", 0.3333, 0.6667, 0.42], ["N", 0.3333, 0.1667, 0.42], ["N", 0.5, 0.5, 0.42], ["N", 0.6667, 0.8333, 0.42], ["N", 0.5, 0.0, 0.42], ["N", 0.6667, 0.3333, 0.42], ["N", 0.8333, 0.6667, 0.42], ["N", 0.8333, 0.1667, 0.42], ["Ga", 0.0, 0.5, 0.3781], ["Ga", 0.1667, 0.8333, 0.3781], ["Ga", 0.0, 0.0, 0.3781], ["Ga", 0.1667, 0.3333, 0.3781], ["Ga", 0.3333, 0.6667, 0.3781], ["Ga", 0.3333, 0.1667, 0.3781], ["Ga", 0.5, 0.5, 0.3781], ["Ga", 0.6667, 0.8333, 0.3781], ["Ga", 0.5, 0.0, 0.3781], ["Ga", 0.6667, 0.3333, 0.3781], ["Ga", 0.8333, 0.6667, 0.3781], ["Ga", 0.8333, 0.1667, 0.3781], ["N", 0.1667, 0.6667, 0.3644], ["N", 0.3333, 1.0, 0.3644], ["N", 0.1667, 0.1667, 0.3644], ["N", 0.3333, 0.5, 0.3644], ["N", 0.5, 0.8333, 0.3644], ["N", 0.5, 0.3333, 0.3644], ["N", 0.6667, 0.6667, 0.3644], ["N", 0.8333, 1.0, 0.3644], ["N", 0.6667, 0.1667, 0.3644], ["N", 0.8333, 0.5, 0.3644], ["N", 0.0, 0.8333, 0.3644], ["N", 1.0, 0.3333, 0.3644], ["H", 0.3333, 1.0, 0.3426], ["H", 0.1667, 0.1667, 0.3426], ["H", 0.3333, 0.5, 0.3426], ["H", 0.5, 0.8333, 0.3426], ["H", 0.6667, 0.6667, 0.3426], ["H", 0.6667, 0.1667, 0.3426], ["H", 0.8333, 0.5, 0.3426], ["H", 0.0, 0.8333, 0.3426], ["H", 1.0, 0.3333, 0.3426], ["Ga", 0.0009, 0.5011, 0.0016], ["Ga", 0.1667, 0.8375, 0.0025], ["Ga", 0.9987, 0.0017, 0.0014], ["Ga", 0.168, 0.3393, 0.9999], ["Ga", 0.3329, 0.672, 0.0009], ["Ga", 0.3366, 0.1728, 0.0008], ["Ga", 0.5036, 0.5077, 0.0004], ["Ga", 0.6702, 0.8358, 0.9987], ["Ga", 0.5026, 0.0071, 0.0005], ["Ga", 0.6699, 0.3372, 0.002], ["Ga", 0.8366, 0.669, 0.9998], ["Ga", 0.8328, 0.164, 0.0006], ["N", 0.1658, 0.6694, 0.0147], ["N", 0.3348, 0.0057, 0.0145], ["N", 0.168, 0.1714, 0.0128], ["N", 0.3352, 0.5058, 0.0139], ["N", 0.5033, 0.8383, 0.0123], ["N", 0.5033, 0.3403, 0.0141], ["N", 0.6697, 0.6703, 0.0134], ["N", 0.8322, 0.9971, 0.0151], ["N", 0.6676, 0.1693, 0.0144], ["N", 0.8354, 0.5025, 0.0143], ["N", 0.0011, 0.8366, 0.0148], ["N", 0.0006, 0.333, 0.014], ["Ga", 0.1665, 0.6668, 0.0562], ["Ga", 0.3338, 0.001, 0.0561], ["Ga", 0.1667, 0.1673, 0.0554], ["Ga", 0.3336, 0.5006, 0.0557], ["Ga", 0.5012, 0.8342, 0.0551], ["Ga", 0.5006, 0.3346, 0.0559], ["Ga", 0.6674, 0.6676, 0.0553], ["Ga", 0.8328, 0.9991, 0.056], ["Ga", 0.667, 0.1667, 0.0559], ["Ga", 0.8338, 0.5007, 0.056], ["Ga", 0.9997, 0.8335, 0.0561], ["Ga", 0.0, 0.3327, 0.0557], ["N", 0.0, 0.5, 0.0693], ["N", 0.1667, 0.8333, 0.0693], ["N", 0.0, 0.0, 0.0693], ["N", 0.1667, 0.3333, 0.0693], ["N", 0.3333, 0.6667, 0.0693], ["N", 0.3333, 0.1667, 0.0693], ["N", 0.5, 0.5, 0.0693], ["N", 0.6667, 0.8333, 0.0693], ["N", 0.5, 0.0, 0.0693], ["N", 0.6667, 0.3333, 0.0693], ["N", 0.8333, 0.6667, 0.0693], ["N", 0.8333, 0.1667, 0.0693], ["Ga", 0.0, 0.5, 0.1111], ["Ga", 0.1667, 0.8333, 0.1111], ["Ga", 0.0, 0.0, 0.1111], ["Ga", 0.1667, 0.3333, 0.1111], ["Ga", 0.3333, 0.6667, 0.1111], ["Ga", 0.3333, 0.1667, 0.1111], ["Ga", 0.5, 0.5, 0.1111], ["Ga", 0.6667, 0.8333, 0.1111], ["Ga", 0.5, 0.0, 0.1111], ["Ga", 0.6667, 0.3333, 0.1111], ["Ga", 0.8333, 0.6667, 0.1111], ["Ga", 0.8333, 0.1667, 0.1111], ["N", 0.1667, 0.6667, 0.1248], ["N", 0.3333, 1.0, 0.1248], ["N", 0.1667, 0.1667, 0.1248], ["N", 0.3333, 0.5, 0.1248], ["N", 0.5, 0.8333, 0.1248], ["N", 0.5, 0.3333, 0.1248], ["N", 0.6667, 0.6667, 0.1248], ["N", 0.8333, 1.0, 0.1248], ["N", 0.6667, 0.1667, 0.1248], ["N", 0.8333, 0.5, 0.1248], ["N", 0.0, 0.8333, 0.1248], ["N", 1.0, 0.3333, 0.1248], ["Ga", 0.1667, 0.6667, 0.1667], ["Ga", 0.3333, 1.0, 0.1667], ["Ga", 0.1667, 0.1667, 0.1667], ["Ga", 0.3333, 0.5, 0.1667], ["Ga", 0.5, 0.8333, 0.1667], ["Ga", 0.5, 0.3333, 0.1667], ["Ga", 0.6667, 0.6667, 0.1667], ["Ga", 0.8333, 1.0, 0.1667], ["Ga", 0.6667, 0.1667, 0.1667], ["Ga", 0.8333, 0.5, 0.1667], ["Ga", 0.0, 0.8333, 0.1667], ["Ga", 1.0, 0.3333, 0.1667], ["N", 0.0, 0.5, 0.1804], ["N", 0.1667, 0.8333, 0.1804], ["N", 0.0, 0.0, 0.1804], ["N", 0.1667, 0.3333, 0.1804], ["N", 0.3333, 0.6667, 0.1804], ["N", 0.3333, 0.1667, 0.1804], ["N", 0.5, 0.5, 0.1804], ["N", 0.6667, 0.8333, 0.1804], ["N", 0.5, 0.0, 0.1804], ["N", 0.6667, 0.3333, 0.1804], ["N", 0.8333, 0.6667, 0.1804], ["N", 0.8333, 0.1667, 0.1804], ["Ga", 0.0, 0.5, 0.2223], ["Ga", 0.1667, 0.8333, 0.2223], ["Ga", 0.0, 0.0, 0.2223], ["Ga", 0.1667, 0.3333, 0.2223], ["Ga", 0.3333, 0.6667, 0.2223], ["Ga", 0.3333, 0.1667, 0.2223], ["Ga", 0.5, 0.5, 0.2223], ["Ga", 0.6667, 0.8333, 0.2223], ["Ga", 0.5, 0.0, 0.2223], ["Ga", 0.6667, 0.3333, 0.2223], ["Ga", 0.8333, 0.6667, 0.2223], ["Ga", 0.8333, 0.1667, 0.2223], ["N", 0.1667, 0.6667, 0.236], ["N", 0.3333, 1.0, 0.236], ["N", 0.1667, 0.1667, 0.236], ["N", 0.3333, 0.5, 0.236], ["N", 0.5, 0.8333, 0.236], ["N", 0.5, 0.3333, 0.236], ["N", 0.6667, 0.6667, 0.236], ["N", 0.8333, 1.0, 0.236], ["N", 0.6667, 0.1667, 0.236], ["N", 0.8333, 0.5, 0.236], ["N", 0.0, 0.8333, 0.236], ["N", 1.0, 0.3333, 0.236], ["H", 0.3333, 1.0, 0.2578], ["H", 0.1667, 0.1667, 0.2578], ["H", 0.3333, 0.5, 0.2578], ["H", 0.5, 0.8333, 0.2578], ["H", 0.6667, 0.6667, 0.2578], ["H", 0.6667, 0.1667, 0.2578], ["H", 0.8333, 0.5, 0.2578], ["H", 0.0, 0.8333, 0.2578], ["H", 1.0, 0.3333, 0.2578], ["Ga", 0.0043, 0.834, 0.9476], ["O", 0.7687, 0.9337, 0.6917], ["O", 0.6703, 0.6314, 0.9086], ["O", 0.3586, 0.3526, 0.9103], ["Ga", 0.5784, 0.4978, 0.7412], ["Al", 0.3493, 0.3585, 0.9457], ["Al", 0.8133, 0.8058, 0.8376], ["O", 0.5235, 0.5175, 0.6386], ["O", 0.7579, 0.3459, 0.8636], ["Ga", 0.1809, 0.1942, 0.6632], ["O", 0.79, 0.3108, 0.7553], ["O", 0.9558, 0.9745, 0.8476], ["O", 0.7537, 0.1912, 0.6929], ["O", 0.6525, 0.2562, 0.8094], ["O", 0.253, 0.5406, 0.8346], ["Ga", 0.2803, 0.0762, 0.7698], ["O", 0.7176, 0.6585, 0.7239], ["Ga", 0.0752, 0.1059, 0.8197], ["Ga", 0.336, 0.0322, 0.6543], ["Ga", 0.5496, 0.6252, 0.8782], ["O", 0.1712, 0.8533, 0.9622], ["O", 0.8573, 0.6965, 0.8589], ["O", 0.8441, 0.4917, 0.6969], ["O", 0.9278, 0.3297, 0.812], ["O", 0.6599, 0.7835, 0.8556], ["O", 0.2636, 0.7428, 0.7455], ["O", 0.4628, 0.4569, 0.8597], ["O", 0.4642, 0.011, 0.9611], ["O", 0.4918, 0.0199, 0.6379], ["Al", 0.582, 0.6695, 0.9361], ["O", 0.0293, 0.5367, 0.855], ["O", 0.5825, 0.336, 0.7265], ["O", 0.1267, 0.9038, 0.7574], ["O", 0.3039, 0.0793, 0.7278], ["Ga", 0.0735, 0.3865, 0.8386], ["O", 0.7846, 0.1119, 0.639], ["O", 0.4999, 0.6482, 0.6899], ["O", 0.4822, 0.1416, 0.6795], ["O", 0.997, 0.004, 0.7259], ["O", 0.1434, 0.7121, 0.8062], ["Al", 0.8065, 0.3729, 0.827], ["O", 0.8607, 0.5435, 0.8153], ["O", 0.1805, 0.8602, 0.6401], ["O", 0.1311, 0.4203, 0.7694], ["O", 0.9945, 0.1382, 0.6747], ["Ga", 0.5916, 0.9124, 0.8516], ["O", 0.368, 0.2179, 0.9615], ["O", 0.175, 0.5494, 0.9061], ["O", 0.6601, 0.0661, 0.8787], ["O", 0.1328, 0.8492, 0.8556], ["Ga", 0.7558, 0.3184, 0.7168], ["O", 0.3026, 0.1652, 0.6367], ["O", 0.3064, 0.689, 0.9618], ["O", 0.3852, 0.9448, 0.8246], ["Al", 0.1273, 0.9581, 0.7175], ["O", 0.2043, 0.3749, 0.9599], ["O", 0.8603, 0.6711, 0.9614], ["O", 0.9356, 0.6351, 0.7555], ["O", 0.0177, 0.4975, 0.6408], ["O", 0.9703, 0.2828, 0.8711], ["Ga", 0.2747, 0.3895, 0.7693], ["O", 0.1697, 0.018, 0.6787], ["Ga", 0.4196, 0.2204, 0.705], ["Ga", 0.9465, 0.2898, 0.7735], ["O", 0.4381, 0.7474, 0.7966], ["Ga", 0.837, 0.4071, 0.9406], ["Al", 0.6068, 0.1958, 0.8761], ["Al", 0.8338, 0.9945, 0.9456], ["O", 0.8905, 0.6715, 0.643], ["Al", 0.54, 0.0686, 0.8075], ["O", 0.4936, 0.5215, 0.9601], ["O", 0.2099, 0.2007, 0.7615], ["O", 0.4076, 0.4846, 0.7385], ["Ga", 0.3423, 0.4785, 0.7018], ["Ga", 0.3468, 0.4415, 0.8292], ["O", 0.5853, 0.8333, 0.7419], ["Ga", 0.3118, 0.7317, 0.8229], ["Ga", 0.8829, 0.6503, 0.7187], ["O", 0.8261, 0.7745, 0.8021], ["O", 0.1761, 0.3356, 0.6388], ["O", 0.33, 0.8455, 0.9113], ["Ga", 0.6454, 0.7794, 0.7124], ["O", 0.9831, 0.8369, 0.9091], ["O", 0.4668, 0.1129, 0.7755], ["O", 0.6736, 0.3261, 0.962], ["Ga", 0.1714, 0.4886, 0.6551], ["Al", 0.0316, 0.8495, 0.6592], ["O", 0.5315, 0.2247, 0.9074], ["O", 0.1679, 0.2823, 0.8346], ["Ga", 0.1696, 0.5139, 0.9433], ["Al", 0.0265, 0.1039, 0.7569], ["Ga", 0.5141, 0.666, 0.651], ["O", 0.4654, 0.1822, 0.8555], ["O", 0.408, 0.7713, 0.8604], ["Al", 0.3312, 0.7071, 0.8945], ["O", 0.6521, 0.4741, 0.7738], ["Al", 0.8388, 0.1494, 0.8926], ["Al", 0.831, 0.9905, 0.6552], ["O", 0.956, 0.9432, 0.639], ["O", 0.8138, 0.1192, 0.9638], ["Ga", 0.015, 0.6787, 0.8372], ["O", 0.856, 0.0215, 0.9098], ["O", 0.4691, 0.6756, 0.9089], ["O", 0.4108, 0.4368, 0.795], ["O", 0.187, 0.4793, 0.6927], ["Ga", 0.84, 0.6583, 0.897], ["O", 0.3377, 0.6449, 0.6393], ["O", 0.9659, 0.108, 0.7907], ["O", 0.6801, 0.8237, 0.9577], ["Ga", 0.8617, 0.4996, 0.6569], ["Ga", 0.1297, 0.7417, 0.7673], ["Ga", 0.6262, 0.2938, 0.7721], ["O", 0.713, 0.3375, 0.6409], ["Al", 0.3193, 0.8499, 0.9468], ["Ga", 0.0574, 0.9427, 0.8761], ["O", 0.935, 0.1816, 0.7399], ["Ga", 0.4225, 0.7653, 0.7596], ["O", 0.2178, 0.0676, 0.8099], ["O", 0.6691, 0.8325, 0.6394], ["Ga", 0.5073, 0.1844, 0.9443], ["Ga", 0.6509, 0.1567, 0.6593], ["Ga", 0.8176, 0.6248, 0.7863], ["O", 0.9771, 0.9784, 0.9618], ["Ga", 0.3932, 0.2683, 0.8813], ["Al", 0.9097, 0.0895, 0.7078], ["O", 0.0032, 0.48, 0.9621], ["O", 0.6528, 0.0139, 0.8198], ["O", 0.8894, 0.5365, 0.9111], ["O", 0.0128, 0.7919, 0.6973], ["O", 0.2256, 0.1016, 0.8736], ["O", 0.8437, 0.2851, 0.9153], ["Ga", 0.9362, 0.4273, 0.8855], ["O", 0.3258, 0.3088, 0.69], ["Ga", 0.2902, 0.0217, 0.8421]]}, "structure_after_r2scan": {"lattice_angstrom": [[9.567, 5.524, 0.0], [-9.567, 5.524, 0.0], [0.0, 0.0, 46.733]], "sites_fractional": [["Ga", 0.0015, 0.4979, 0.6001], ["Ga", 0.1695, 0.8338, 0.6003], ["Ga", 0.9964, 0.992, 0.5997], ["Ga", 0.1673, 0.3298, 0.5993], ["Ga", 0.3338, 0.6628, 0.5994], ["Ga", 0.3296, 0.1674, 0.5984], ["Ga", 0.5021, 0.4976, 0.6004], ["Ga", 0.6681, 0.8322, 0.5994], ["Ga", 0.4996, 0.9996, 0.599], ["Ga", 0.6689, 0.3317, 0.6009], ["Ga", 0.8379, 0.6677, 0.6026], ["Ga", 0.828, 0.1614, 0.6009], ["N", 0.1677, 0.6657, 0.5871], ["N", 0.3325, 0.9999, 0.5858], ["N", 0.1597, 0.1614, 0.5857], ["N", 0.334, 0.4966, 0.5856], ["N", 0.4997, 0.8315, 0.5866], ["N", 0.5026, 0.3314, 0.5869], ["N", 0.6729, 0.667, 0.5868], ["N", 0.8338, 0.9986, 0.5862], ["N", 0.6667, 0.1666, 0.586], ["N", 0.8351, 0.5004, 0.5876], ["N", 0.0016, 0.8295, 0.5864], ["N", 0.9973, 0.3294, 0.5873], ["Ga", 0.1669, 0.6669, 0.545], ["Ga", 0.333, 0.9998, 0.5446], ["Ga", 0.1652, 0.1659, 0.5444], ["Ga", 0.3337, 0.4995, 0.5446], ["Ga", 0.5001, 0.8332, 0.5448], ["Ga", 0.501, 0.3335, 0.5451], ["Ga", 0.6683, 0.6668, 0.5453], ["Ga", 0.8336, 0.0002, 0.5448], ["Ga", 0.6669, 0.1671, 0.5448], ["Ga", 0.8334, 0.5006, 0.5455], ["Ga", 0.9998, 0.8324, 0.545], ["Ga", 0.9993, 0.3324, 0.5452], ["N", 0.0, 0.5, 0.5311], ["N", 0.1667, 0.8333, 0.5311], ["N", 0.0, 0.0, 0.5311], ["N", 0.1667, 0.3333, 0.5311], ["N", 0.3333, 0.6667, 0.5311], ["N", 0.3333, 0.1667, 0.5311], ["N", 0.5, 0.5, 0.5311], ["N", 0.6667, 0.8333, 0.5311], ["N", 0.5, 0.0, 0.5311], ["N", 0.6667, 0.3333, 0.5311], ["N", 0.8333, 0.6667, 0.5311], ["N", 0.8333, 0.1667, 0.5311], ["Ga", 0.0, 0.5, 0.4892], ["Ga", 0.1667, 0.8333, 0.4892], ["Ga", 0.0, 0.0, 0.4892], ["Ga", 0.1667, 0.3333, 0.4892], ["Ga", 0.3333, 0.6667, 0.4892], ["Ga", 0.3333, 0.1667, 0.4892], ["Ga", 0.5, 0.5, 0.4892], ["Ga", 0.6667, 0.8333, 0.4892], ["Ga", 0.5, 0.0, 0.4892], ["Ga", 0.6667, 0.3333, 0.4892], ["Ga", 0.8333, 0.6667, 0.4892], ["Ga", 0.8333, 0.1667, 0.4892], ["N", 0.1667, 0.6667, 0.4755], ["N", 0.3333, 1.0, 0.4755], ["N", 0.1667, 0.1667, 0.4755], ["N", 0.3333, 0.5, 0.4755], ["N", 0.5, 0.8333, 0.4755], ["N", 0.5, 0.3333, 0.4755], ["N", 0.6667, 0.6667, 0.4755], ["N", 0.8333, 1.0, 0.4755], ["N", 0.6667, 0.1667, 0.4755], ["N", 0.8333, 0.5, 0.4755], ["N", 0.0, 0.8333, 0.4755], ["N", 1.0, 0.3333, 0.4755], ["Ga", 0.1667, 0.6667, 0.4337], ["Ga", 0.3333, 1.0, 0.4337], ["Ga", 0.1667, 0.1667, 0.4337], ["Ga", 0.3333, 0.5, 0.4337], ["Ga", 0.5, 0.8333, 0.4337], ["Ga", 0.5, 0.3333, 0.4337], ["Ga", 0.6667, 0.6667, 0.4337], ["Ga", 0.8333, 1.0, 0.4337], ["Ga", 0.6667, 0.1667, 0.4337], ["Ga", 0.8333, 0.5, 0.4337], ["Ga", 0.0, 0.8333, 0.4337], ["Ga", 1.0, 0.3333, 0.4337], ["N", 0.0, 0.5, 0.42], ["N", 0.1667, 0.8333, 0.42], ["N", 0.0, 0.0, 0.42], ["N", 0.1667, 0.3333, 0.42], ["N", 0.3333, 0.6667, 0.42], ["N", 0.3333, 0.1667, 0.42], ["N", 0.5, 0.5, 0.42], ["N", 0.6667, 0.8333, 0.42], ["N", 0.5, 0.0, 0.42], ["N", 0.6667, 0.3333, 0.42], ["N", 0.8333, 0.6667, 0.42], ["N", 0.8333, 0.1667, 0.42], ["Ga", 0.0, 0.5, 0.3781], ["Ga", 0.1667, 0.8333, 0.3781], ["Ga", 0.0, 0.0, 0.3781], ["Ga", 0.1667, 0.3333, 0.3781], ["Ga", 0.3333, 0.6667, 0.3781], ["Ga", 0.3333, 0.1667, 0.3781], ["Ga", 0.5, 0.5, 0.3781], ["Ga", 0.6667, 0.8333, 0.3781], ["Ga", 0.5, 0.0, 0.3781], ["Ga", 0.6667, 0.3333, 0.3781], ["Ga", 0.8333, 0.6667, 0.3781], ["Ga", 0.8333, 0.1667, 0.3781], ["N", 0.1667, 0.6667, 0.3644], ["N", 0.3333, 1.0, 0.3644], ["N", 0.1667, 0.1667, 0.3644], ["N", 0.3333, 0.5, 0.3644], ["N", 0.5, 0.8333, 0.3644], ["N", 0.5, 0.3333, 0.3644], ["N", 0.6667, 0.6667, 0.3644], ["N", 0.8333, 1.0, 0.3644], ["N", 0.6667, 0.1667, 0.3644], ["N", 0.8333, 0.5, 0.3644], ["N", 0.0, 0.8333, 0.3644], ["N", 1.0, 0.3333, 0.3644], ["H", 0.3333, 1.0, 0.3426], ["H", 0.1667, 0.1667, 0.3426], ["H", 0.3333, 0.5, 0.3426], ["H", 0.5, 0.8333, 0.3426], ["H", 0.6667, 0.6667, 0.3426], ["H", 0.6667, 0.1667, 0.3426], ["H", 0.8333, 0.5, 0.3426], ["H", 0.0, 0.8333, 0.3426], ["H", 1.0, 0.3333, 0.3426], ["Ga", 0.9991, 0.4998, 0.0011], ["Ga", 0.1654, 0.8367, 0.0021], ["Ga", 0.9969, 0.0003, 0.001], ["Ga", 0.1664, 0.3382, 0.9997], ["Ga", 0.3311, 0.6706, 0.0006], ["Ga", 0.3349, 0.1717, 0.0006], ["Ga", 0.5019, 0.5066, 1.0], ["Ga", 0.6683, 0.8341, 0.9984], ["Ga", 0.5011, 0.0058, 0.0001], ["Ga", 0.6679, 0.336, 0.0016], ["Ga", 0.8352, 0.6676, 0.9996], ["Ga", 0.8313, 0.1626, 0.0003], ["N", 0.1642, 0.6684, 0.0145], ["N", 0.3337, 0.0048, 0.0143], ["N", 0.1663, 0.1702, 0.0127], ["N", 0.3339, 0.505, 0.0138], ["N", 0.5018, 0.8372, 0.0123], ["N", 0.5018, 0.3395, 0.014], ["N", 0.6683, 0.669, 0.0132], ["N", 0.8306, 0.9957, 0.015], ["N", 0.6662, 0.1681, 0.0142], ["N", 0.834, 0.501, 0.0141], ["N", 1.0, 0.8358, 0.0146], ["N", 0.9993, 0.3321, 0.0138], ["Ga", 0.1662, 0.6666, 0.056], ["Ga", 0.3337, 0.0009, 0.0558], ["Ga", 0.1664, 0.1672, 0.0552], ["Ga", 0.3335, 0.5006, 0.0555], ["Ga", 0.5011, 0.8342, 0.0549], ["Ga", 0.5005, 0.3346, 0.0557], ["Ga", 0.6672, 0.6674, 0.0551], ["Ga", 0.8326, 0.9989, 0.0559], ["Ga", 0.6667, 0.1666, 0.0557], ["Ga", 0.8336, 0.5005, 0.0557], ["Ga", 0.9996, 0.8335, 0.0559], ["Ga", 0.9999, 0.3327, 0.0555], ["N", 0.0, 0.5, 0.0693], ["N", 0.1667, 0.8333, 0.0693], ["N", 0.0, 0.0, 0.0693], ["N", 0.1667, 0.3333, 0.0693], ["N", 0.3333, 0.6667, 0.0693], ["N", 0.3333, 0.1667, 0.0693], ["N", 0.5, 0.5, 0.0693], ["N", 0.6667, 0.8333, 0.0693], ["N", 0.5, 0.0, 0.0693], ["N", 0.6667, 0.3333, 0.0693], ["N", 0.8333, 0.6667, 0.0693], ["N", 0.8333, 0.1667, 0.0693], ["Ga", 0.0, 0.5, 0.1111], ["Ga", 0.1667, 0.8333, 0.1111], ["Ga", 0.0, 0.0, 0.1111], ["Ga", 0.1667, 0.3333, 0.1111], ["Ga", 0.3333, 0.6667, 0.1111], ["Ga", 0.3333, 0.1667, 0.1111], ["Ga", 0.5, 0.5, 0.1111], ["Ga", 0.6667, 0.8333, 0.1111], ["Ga", 0.5, 0.0, 0.1111], ["Ga", 0.6667, 0.3333, 0.1111], ["Ga", 0.8333, 0.6667, 0.1111], ["Ga", 0.8333, 0.1667, 0.1111], ["N", 0.1667, 0.6667, 0.1248], ["N", 0.3333, 1.0, 0.1248], ["N", 0.1667, 0.1667, 0.1248], ["N", 0.3333, 0.5, 0.1248], ["N", 0.5, 0.8333, 0.1248], ["N", 0.5, 0.3333, 0.1248], ["N", 0.6667, 0.6667, 0.1248], ["N", 0.8333, 1.0, 0.1248], ["N", 0.6667, 0.1667, 0.1248], ["N", 0.8333, 0.5, 0.1248], ["N", 0.0, 0.8333, 0.1248], ["N", 1.0, 0.3333, 0.1248], ["Ga", 0.1667, 0.6667, 0.1667], ["Ga", 0.3333, 1.0, 0.1667], ["Ga", 0.1667, 0.1667, 0.1667], ["Ga", 0.3333, 0.5, 0.1667], ["Ga", 0.5, 0.8333, 0.1667], ["Ga", 0.5, 0.3333, 0.1667], ["Ga", 0.6667, 0.6667, 0.1667], ["Ga", 0.8333, 1.0, 0.1667], ["Ga", 0.6667, 0.1667, 0.1667], ["Ga", 0.8333, 0.5, 0.1667], ["Ga", 0.0, 0.8333, 0.1667], ["Ga", 1.0, 0.3333, 0.1667], ["N", 0.0, 0.5, 0.1804], ["N", 0.1667, 0.8333, 0.1804], ["N", 0.0, 0.0, 0.1804], ["N", 0.1667, 0.3333, 0.1804], ["N", 0.3333, 0.6667, 0.1804], ["N", 0.3333, 0.1667, 0.1804], ["N", 0.5, 0.5, 0.1804], ["N", 0.6667, 0.8333, 0.1804], ["N", 0.5, 0.0, 0.1804], ["N", 0.6667, 0.3333, 0.1804], ["N", 0.8333, 0.6667, 0.1804], ["N", 0.8333, 0.1667, 0.1804], ["Ga", 0.0, 0.5, 0.2223], ["Ga", 0.1667, 0.8333, 0.2223], ["Ga", 0.0, 0.0, 0.2223], ["Ga", 0.1667, 0.3333, 0.2223], ["Ga", 0.3333, 0.6667, 0.2223], ["Ga", 0.3333, 0.1667, 0.2223], ["Ga", 0.5, 0.5, 0.2223], ["Ga", 0.6667, 0.8333, 0.2223], ["Ga", 0.5, 0.0, 0.2223], ["Ga", 0.6667, 0.3333, 0.2223], ["Ga", 0.8333, 0.6667, 0.2223], ["Ga", 0.8333, 0.1667, 0.2223], ["N", 0.1667, 0.6667, 0.236], ["N", 0.3333, 1.0, 0.236], ["N", 0.1667, 0.1667, 0.236], ["N", 0.3333, 0.5, 0.236], ["N", 0.5, 0.8333, 0.236], ["N", 0.5, 0.3333, 0.236], ["N", 0.6667, 0.6667, 0.236], ["N", 0.8333, 1.0, 0.236], ["N", 0.6667, 0.1667, 0.236], ["N", 0.8333, 0.5, 0.236], ["N", 0.0, 0.8333, 0.236], ["N", 1.0, 0.3333, 0.236], ["H", 0.3333, 1.0, 0.2578], ["H", 0.1667, 0.1667, 0.2578], ["H", 0.3333, 0.5, 0.2578], ["H", 0.5, 0.8333, 0.2578], ["H", 0.6667, 0.6667, 0.2578], ["H", 0.6667, 0.1667, 0.2578], ["H", 0.8333, 0.5, 0.2578], ["H", 0.0, 0.8333, 0.2578], ["H", 1.0, 0.3333, 0.2578], ["Ga", 0.001, 0.8311, 0.9472], ["O", 0.7619, 0.9302, 0.6915], ["O", 0.6629, 0.626, 0.9084], ["O", 0.3514, 0.3457, 0.91], ["Ga", 0.5709, 0.4954, 0.7411], ["Al", 0.3448, 0.3556, 0.9453], ["Al", 0.8031, 0.7975, 0.8375], ["O", 0.5196, 0.5158, 0.6384], ["O", 0.7441, 0.3366, 0.863], ["Ga", 0.1744, 0.1915, 0.6636], ["O", 0.7808, 0.3071, 0.7549], ["O", 0.9442, 0.9661, 0.8476], ["O", 0.7462, 0.1895, 0.6926], ["O", 0.6433, 0.2517, 0.8089], ["O", 0.2418, 0.5327, 0.8344], ["Ga", 0.2702, 0.0703, 0.7698], ["O", 0.7105, 0.654, 0.7232], ["Ga", 0.0636, 0.0975, 0.8197], ["Ga", 0.3294, 0.03, 0.6548], ["Ga", 0.5411, 0.6174, 0.878], ["O", 0.1687, 0.8521, 0.9619], ["O", 0.8471, 0.6887, 0.8589], ["O", 0.8377, 0.4884, 0.6966], ["O", 0.9187, 0.3246, 0.8115], ["O", 0.6486, 0.7746, 0.855], ["O", 0.2586, 0.7395, 0.7453], ["O", 0.4535, 0.4485, 0.8595], ["O", 0.4615, 0.0085, 0.9607], ["O", 0.4868, 0.0205, 0.6375], ["Al", 0.5768, 0.667, 0.9357], ["O", 0.0166, 0.5271, 0.8548], ["O", 0.576, 0.334, 0.7261], ["O", 0.1191, 0.8968, 0.7568], ["O", 0.2962, 0.0757, 0.7275], ["Ga", 0.0624, 0.3785, 0.8388], ["O", 0.7787, 0.1084, 0.6387], ["O", 0.4935, 0.6447, 0.69], ["O", 0.4763, 0.1432, 0.6791], ["O", 0.9899, 0.0005, 0.7258], ["O", 0.1326, 0.7024, 0.8059], ["Al", 0.7967, 0.3668, 0.8265], ["O", 0.8512, 0.5373, 0.815], ["O", 0.1752, 0.8591, 0.6399], ["O", 0.1223, 0.4153, 0.7683], ["O", 0.9879, 0.135, 0.6747], ["Ga", 0.581, 0.9044, 0.8508], ["O", 0.3645, 0.2158, 0.9613], ["O", 0.1721, 0.5456, 0.9058], ["O", 0.6495, 0.0571, 0.8785], ["O", 0.1219, 0.842, 0.8551], ["Ga", 0.7473, 0.3152, 0.7167], ["O", 0.2948, 0.1612, 0.6365], ["O", 0.3034, 0.6874, 0.9616], ["O", 0.3708, 0.9352, 0.8226], ["Al", 0.1199, 0.9537, 0.7176], ["O", 0.2009, 0.3726, 0.9598], ["O", 0.8588, 0.6681, 0.9613], ["O", 0.9277, 0.6292, 0.7553], ["O", 0.014, 0.4968, 0.6407], ["O", 0.9571, 0.2733, 0.8709], ["Ga", 0.2653, 0.3837, 0.7696], ["O", 0.1629, 0.0148, 0.6786], ["Ga", 0.412, 0.2181, 0.7053], ["Ga", 0.937, 0.2879, 0.7729], ["O", 0.4283, 0.7337, 0.7966], ["Ga", 0.8323, 0.4019, 0.9403], ["Al", 0.595, 0.1854, 0.8758], ["Al", 0.8294, 0.9908, 0.9454], ["O", 0.887, 0.6693, 0.6426], ["Al", 0.5281, 0.065, 0.8075], ["O", 0.4889, 0.519, 0.9597], ["O", 0.2001, 0.1955, 0.7611], ["O", 0.3999, 0.4816, 0.7389], ["Ga", 0.335, 0.4762, 0.7024], ["Ga", 0.3351, 0.4334, 0.8293], ["O", 0.5781, 0.8288, 0.7419], ["Ga", 0.3017, 0.7231, 0.8223], ["Ga", 0.8763, 0.6467, 0.7186], ["O", 0.8179, 0.7691, 0.802], ["O", 0.17, 0.333, 0.6387], ["O", 0.323, 0.8415, 0.9109], ["Ga", 0.6396, 0.7762, 0.7125], ["O", 0.9765, 0.8307, 0.9089], ["O", 0.4572, 0.1097, 0.7752], ["O", 0.6689, 0.3235, 0.9617], ["Ga", 0.1672, 0.4872, 0.6552], ["Al", 0.0261, 0.8471, 0.6593], ["O", 0.5216, 0.2172, 0.9069], ["O", 0.1562, 0.2743, 0.8344], ["Ga", 0.1667, 0.5118, 0.9429], ["Al", 0.0167, 0.0995, 0.7571], ["Ga", 0.5097, 0.6632, 0.6513], ["O", 0.4544, 0.1705, 0.8549], ["O", 0.3977, 0.7661, 0.8599], ["Al", 0.3254, 0.7034, 0.8944], ["O", 0.6433, 0.4708, 0.7737], ["Al", 0.8276, 0.1403, 0.8925], ["Al", 0.8251, 0.988, 0.6553], ["O", 0.9503, 0.9406, 0.6388], ["O", 0.8125, 0.1175, 0.9635], ["Ga", 0.0056, 0.6707, 0.8369], ["O", 0.8488, 0.0147, 0.9095], ["O", 0.4637, 0.6725, 0.9087], ["O", 0.4003, 0.4263, 0.7953], ["O", 0.1808, 0.4785, 0.6928], ["Ga", 0.8327, 0.6528, 0.897], ["O", 0.3335, 0.6417, 0.6391], ["O", 0.9548, 0.0999, 0.7907], ["O", 0.6759, 0.8206, 0.9575], ["Ga", 0.8574, 0.4976, 0.657], ["Ga", 0.1225, 0.7352, 0.7671], ["Ga", 0.6165, 0.29, 0.7718], ["O", 0.7101, 0.3362, 0.6404], ["Al", 0.3161, 0.8476, 0.9464], ["Ga", 0.0477, 0.9362, 0.8757], ["O", 0.9247, 0.1763, 0.7398], ["Ga", 0.416, 0.7592, 0.7599], ["O", 0.206, 0.0599, 0.8095], ["O", 0.6642, 0.8296, 0.6392], ["Ga", 0.5028, 0.1821, 0.944], ["Ga", 0.6439, 0.1552, 0.6594], ["Ga", 0.8099, 0.6199, 0.786], ["O", 0.9729, 0.9748, 0.9615], ["Ga", 0.3823, 0.2602, 0.8805], ["Al", 0.903, 0.0846, 0.7079], ["O", 0.9994, 0.4764, 0.9616], ["O", 0.6404, 0.0092, 0.8194], ["O", 0.8797, 0.5286, 0.9107], ["O", 0.0056, 0.7883, 0.697], ["O", 0.215, 0.0956, 0.873], ["O", 0.8299, 0.2755, 0.9151], ["Ga", 0.9177, 0.4154, 0.8846], ["O", 0.3191, 0.3073, 0.6899], ["Ga", 0.2788, 0.0123, 0.8413]]}, "definitions": "The barrier for holes is the channel's valence edge less the insulator's, and that for electrons is the insulator's conduction edge less the channel's. By our own rule, the glass's valence edge passes over one filled level for every 20 anions, which in oxides usually puts it 0.2 to 0.7 eV under the highest, and with nitrogen can put it further. Its conduction edge passes over up to as many empty levels that are spread over fewer than ten atoms.", "run_times": ["r²SCAN and HSE06 on the channel's crystal (4 atoms): 11 s on 16 vCPUs (Intel Xeon).", "melt, quench and vibrations of the glass with PET-MAD, 6 runs (125 atoms): 1,262 to 3,240 s each on 4 vCPUs (AMD EPYC, Intel Xeon).", "r²SCAN relaxation of the glass in the DFT code, 6 runs (125 atoms): 113 to 561 s each on 16 vCPUs (AMD EPYC, Intel Xeon).", "levels of the glass in the DFT code, once with HSE06 and twice with dielectric-dependent PBE0, 6 runs (125 atoms): 274 to 1,217 s each on 16 vCPUs (AMD EPYC, Intel Xeon).", "melt and quench of the insulator on the channel with PET-MAD, 10 runs (302 atoms): 738 to 2,242 s each on 16 vCPUs (AMD EPYC, Intel Xeon).", "r²SCAN relaxation of the stack in the DFT code, 10 runs (392 atoms): 345 to 750 s each on 16 vCPUs (AMD EPYC, Intel Xeon)."]}